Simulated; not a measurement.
{"formula": "CrAl7", "space_group": "Fm-3m", "property": "optical response and colour of a metal", "method": {"name": "r²SCAN", "program": "dft", "known_error": "In our tests on 21 metals, its reflectance near 633 nm missed the measured one by 4 percentage points in the median, but by 19 to 28 in copper, TiN and AuAl₂, and in an earlier test by 38 in VN."}, "notes": ["The spectrum is that of independent particles, without local fields or spin–orbit coupling. The free electrons' damping isn't calculated, but taken as 0.1 eV. The transitions between bands are smeared by 0.1 eV, and their lifetimes, which would smooth peaks and dips, are left out.", "A reflectance is a flat surface's at normal incidence, and the colour is that of its mirror reflection in daylight. They and ε are means over polarisations. The film is free-standing and has that mean ε, and the sunlight is AM1.5G. The sphere is far smaller than the wavelength, and a value for a range is a mean over photon energy. The dip is the lowest clear local minimum from 390 to 750 nm, and its place is only rough.", "These are the figures of the magnetic order that is given, and can change much with that order. The plasma energy and colour can be far off if the moments are false.", "The lowest plasmon is taken as the first energy at which ε₁ rises through zero with an ε₂ under 2, or under 5 if that zero is sharp. The strongest peak of energy loss can lie far higher. Over 8 eV ε₁ often grazes zero, so the plasmon can be many eV wide, and another zero could have counted. Its energy hasn't been tested against measurement.", "The remaining notes are on the crystal's structure and ground state.", "r²SCAN puts the magnetic metals Cr, Fe and Co too low in energy beside many of their compounds, so one that has been made can seem unstable, most of all where that element is among its competing phases.", "r²SCAN can give a metal moments that are too large, or that the real one lacks, and can choose the wrong order."], "structure": {"cell": {"a": 7.925}, "sites": [["Cr", "4a", 0, 0, 0], ["Al", "4b", 0.5, 0.5, 0.5], ["Al", "24d", 0, 0.25, 0.25]], "relaxed_in": "r²SCAN", "starting_structure": "a calculated one from the Alexandria database"}, "values": {"unscreened_plasma_energy_of_free_electrons_eV": 6.7, "lowest_plasmon_eV": 16.36, "interband_onset_eV": null, "reflectance_percent": {"450 nm": 71, "550 nm": 77, "633 nm": 75, "650 nm": 74}, "permittivity_at_633_nm": {"ε1": -24, "ε2": 44}, "dip_in_reflectance": {"wavelength_nm": 720, "reflectance_percent": 71}, "interband_ε2": {"0.5 eV": 152, "0.75 eV": 83, "1 eV": 58, "1.25 eV": 45, "1.5 eV": 40, "2 eV": 41, "3 eV": 19, "5 eV": 5.5}, "plasmonic_quality_−ε1/ε2_at_633_nm": 0.55, "colour_CIELAB": {"L*": 90, "a*": -2, "b*": 4, "C*": 4}, "sunlight_absorbed_by_an_opaque_piece_percent": 24, "daylight_through_a_10_nm_film_percent": 10, "absorption_of_a_small_sphere_in_water_um2_per_um3": {"400 to 700 nm": 7.9, "700 to 1350 nm": 2.6}, "mean_interband_ε2_from_800_to_2500_nm": 68}, "ground_state": {"method": "r²SCAN", "program": "dft", "energy_above_hull_meV_per_atom": 43, "magnetic_order": "ferromagnetic"}, "notes_on_the_results": {"notes": ["With the transitions between bands, the lowest plasmon lies at 16.36 eV, where the mean ε₁ rises through zero and ε₂, with the free electrons' part, is 0.11.", "The mean ε₂ of the transitions between bands is already over 1 at 0.3 eV, the lowest energy that is looked at, so no onset is given. A clear window, in which it stays under 1 just above the plasmon, is looked for only where the plasmon lies under 5 eV.", "The absorption of a small sphere of it in water has no strong, clear peak between 0.5 and 5 eV, but rises to 42 μm² per μm³ by 5 eV. The sphere's plasmon needs ε₁ near −3.5 and a small ε₂."]}, "run_times": {"this_property": ["r²SCAN single point with independent-particle optics (8 atoms, 9×9×9 k-mesh, 66 bands, k·p interpolation between the k-points, spin-polarised): 38 s on 4 vCPUs (AMD EPYC)."]}}